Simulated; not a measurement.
{"defect": "interstitial O", "place": "3.1 Å into the amorphous HfO₂ from interface 1, amorphous In₂O₃ under amorphous HfO₂", "stack": "amorphous HfO₂ on amorphous In₂O₃", "series": ["interstitial O in a stack of amorphous HfO₂ on amorphous In₂O₃, by its depth at interface 1, amorphous In₂O₃ under amorphous HfO₂"], "model": "The clean cell has 250 atoms and is 11.0 × 11.0 Å in the plane. It repeats 14 Å of amorphous In₂O₃ and 12 Å of amorphous HfO₂, with no vacuum. The periodic stack has 14 Å of amorphous In₂O₃ and 12 Å of amorphous HfO₂, with two abrupt interfaces and no hydrogen. Both glasses were melted and quenched together, with walls to keep their cations from mixing, on the learned potential NEP89, and then annealed on the learned potential PET-MAD, while a restraint kept the layers from polarising along the normal. This one was chosen from 8 that r²SCAN relaxed, by their energies, gaps, built-in fields and odd coordinations. r²SCAN aged it by keeping whichever of 420 local disturbances lowered it without ordering the glass further, and relaxed its atoms and its period at a fixed area. It is one model of many possible local structures.", "method": "Plane-wave PAW DFT in our DFT code, with waves that fade out about a cutoff of 510 eV and end at 561, the one k-point (¼, ¼, ¼) and 0.01 eV of Gaussian smearing. The meta-GGA r²SCAN and the screened hybrid HSE06 each relaxed all the atoms, at a fixed lattice. The learned potential PET-MAD, which knows no charge, relaxed 160 starts near this site and proposed 32 forms. Rough neutral single points, and then the relaxed states' orbitals, suggested which charges could be stable with the Fermi level between about -0.3 and 3.6 eV on HSE06's scale below. No charge past ±4 was tried, nor past ±2 in a cell that differs from the clean one only by an O atom or an added H. r²SCAN relaxed the likeliest forms, and some that were built by rule, with the charge +2, +1, 0, −1 or −2. In each charge that it held, it also relaxed any new form among the lowest two that another learned potential found from those forms and 32 or more distortions. That search had two rounds, whose starts and forms are counted together, repeats included. The second had more and other distortions, and handed up to twice as many forms to r²SCAN. HSE06 relaxed the lowest of them and further starts, with the charge +1, 0, −1 or −2. Each charge's lowest state was then solved again, in every functional, with a free spin and a search for lower electronic states. A charge counts only if it stays at the defect. Its periodic images are removed by this study's own solution of Komsa and Pasquarello's model, with a Gaussian charge and a fitted dipole between layers of calculated permittivity, lined up at the far atoms. As a check, HSE06 relaxed each state again in a cell of twice the area, without that search. A layer's band edges are calculated apart, in the same functional on a k-mesh, and lined up by the potential at its inner atoms. They are the bulk material's, and lack a thin layer's confinement, though a monolayer's are those of the lone sheet. A crystal's have r²SCAN's shift from spin–orbit coupling, which nothing else has, and a glass's lie in the tails of its bands. No energy has vibrations or temperature.", "known_errors": "Against 10 measured levels of dangling bonds at Si and SiC under SiO₂, HSE06 was 0.58 eV off on average (28% of the gap). That failed our check, as it did no better between like cases than predicting no change. On Si its +1/0 levels were on average 0.31 eV too low (28%), and its 0/−1 levels 0.13 eV too high (12%). On SiC those of a C adatom over a second-layer C, which may not be the measured centre, were 2.01 eV too high (62%). Against 46 measured levels of main-group defects in bulk crystals, placed in the middle of such stacks' channels, HSE06 gave a value for 43, and was 0.13 eV off on average (7% of the gap). That missed our marks, but beat predicting no change between like cases. Against 24 measured levels of transition metals placed likewise, HSE06 was 0.18 eV off on average (13% of the gap). That passed our check. Against 9 measured levels in insulators, which are less surely assigned, HSE06 gave a value for 7, and was 0.54 eV off on average (8% of the insulator's calculated gap), mostly too low. That missed our marks, but beat predicting no change between like cases. Against 36 measured valence offsets at insulators, HSE06 was 0.73 eV off on average (36% of their size), mostly too low. That missed our marks, but beat predicting no change between like cases. HSE06's isotropic hyperfine couplings were a median of 22% from 9 measured ones. That missed our marks, but beat predicting no change between like cases. A 4×4 k-mesh moved r²SCAN's formation energies of seven defects by up to 0.03 eV (about 1%) in a stack on Si that is 12 Å wide, and a Si vacancy's by 0.18 eV (about 5%) in one of 11 Å. The search for forms had one round unless the method says two, and it can miss a lower one, above all in a glass. After one round, a harder search put some charge over 0.1 eV lower in r²SCAN in 18 of 70 random defects, by 0.55 eV on average (19% of those formation energies) and up to 1.3. After two, a third round did so in 8 of 50 others, by 0.47 eV on average (23% of those formation energies) and up to 1.0. A state with fewer than two unpaired electrons had our DFT code's light search for lower electronic states, and its standard one lowered none of 180 such states. In 139 defects, VASP's r²SCAN levels on the same structures differed by 0.02 eV on average (0.8% of the first layer's HSE06 gap).", "notes": ["In HSE06 these atoms have left their sites in the clean stack, by up to 1.9 Å: in charge 0, O93, O172 and O219; in charge −2, O59, O172 and O219. The energies and levels of such a charge include that rearrangement.", "In HSE06's charge 0 and −2 the added atom has displaced one of the stack's own, which leaves O129 or O172 as the interstitial. ", "In HSE06's charge 0, −1 and −2 the atoms that have moved or rebonded reach nearly or right across the cell, so that form may need its own periodic images. ", "The defect may have further levels in its own layer's wider gap, since a charge whose orbital lies in the bands of amorphous In₂O₃ can't be kept on it here.", "In charge −1 it lies 4.7 Å into the amorphous HfO₂ from interface 1, amorphous In₂O₃ under amorphous HfO₂.", "In charge −2 it lies 5.9 Å into the amorphous HfO₂ from interface 1, amorphous In₂O₃ under amorphous HfO₂.", "At a level outside the gap of amorphous In₂O₃, one of the two charges would in time give its carrier to those bands. It stays at the defect here, since this thin cell's gap is wider or its own atoms hold it."], "conventions": "Edges, levels and orbitals count from each functional's own valence edge of amorphous In₂O₃, where that layer comes nearest to the defect. A formation energy has the Fermi level there, and exchanges atoms with O₂ molecules. Atoms keep their numbers in the clean stack. The near atoms' places count from the defect's centre, with z across the layers. Each is at its periodic image nearest that, so a bond may cross the cell's edge. An IAO charge is an atom's charge in our DFT code's intrinsic atomic orbitals. A distortion includes any shift of whole layers against each other, which so small a cell can exaggerate.", "band_edges_eV": {"HSE06": {"amorphous In₂O₃": {"valence": 0.0, "conduction": 2.04}, "amorphous HfO₂": {"valence": -0.27, "conduction": 5.29}}, "HISS": {"amorphous In₂O₃": {"valence": 0.0, "conduction": 2.96}, "amorphous HfO₂": {"valence": -0.29, "conduction": 6.07}}, "TASK": {"amorphous In₂O₃": {"valence": 0.0, "conduction": 2.02}, "amorphous HfO₂": {"valence": -0.28, "conduction": 5.04}}, "r²SCAN": {"amorphous In₂O₃": {"valence": 0.0, "conduction": 1.12}, "amorphous HfO₂": {"valence": -0.26, "conduction": 4.18}}}, "lowest held charges as the Fermi level rises through the gap of amorphous In₂O₃": {"HSE06": ["0", "−2"], "HISS": ["0", "−2"], "TASK": ["0", "−2"], "r²SCAN": ["0", "−2"]}, "charge_transition_levels": [{"charges": "0/−1", "eV": {"HSE06": 2.28, "HISS": 2.81, "TASK": 1.43, "r²SCAN": 1.31}, "against amorphous In₂O₃": {"over the conduction edge": ["HSE06", "r²SCAN"], "in the gap": ["HISS", "TASK"]}, "in_HSE06": {"both_charges_can_be_the_lowest": false, "mass_weighted_distortion_angstrom_root_u": 20.0, "note": "The two charges differ in their bonds, so the distortion and any relaxation energy include that rebonding, which may have a barrier.", "from the edges of amorphous In₂O₃, eV": {"over_valence": 2.28, "under_conduction": -0.25}, "from the edges of amorphous HfO₂, eV": {"over_valence": 2.55, "under_conduction": 3.0}}}, {"charges": "0/−2", "eV": {"HSE06": 1.5, "HISS": 1.92, "TASK": 0.71, "r²SCAN": 0.72}, "against amorphous In₂O₃": {"in the gap": ["HSE06", "HISS", "TASK", "r²SCAN"]}, "in_HSE06": {"both_charges_can_be_the_lowest": true, "mass_weighted_distortion_angstrom_root_u": 14.9, "note": "The two charges differ in their bonds, so the distortion and any relaxation energy include that rebonding, which may have a barrier.", "from the edges of amorphous In₂O₃, eV": {"over_valence": 1.5, "under_conduction": 0.54}, "from the edges of amorphous HfO₂, eV": {"over_valence": 1.76, "under_conduction": 3.79}}}, {"charges": "−1/−2", "eV": {"HSE06": 0.71, "HISS": 1.03, "TASK": -0.01, "r²SCAN": 0.13}, "against amorphous In₂O₃": {"in the gap": ["HSE06", "HISS", "r²SCAN"], "under the valence edge": ["TASK"]}, "in_HSE06": {"both_charges_can_be_the_lowest": false, "mass_weighted_distortion_angstrom_root_u": 17.8, "note": "The two charges differ in their bonds, so the distortion and any relaxation energy include that rebonding, which may have a barrier.", "from the edges of amorphous In₂O₃, eV": {"over_valence": 0.71, "under_conduction": 1.33}, "from the edges of amorphous HfO₂, eV": {"over_valence": 0.97, "under_conduction": 4.58}, "at the fixed atoms of charge −1": {"vertical_level_eV": 2.49, "relaxation_energy_eV": 1.78}}}], "U = E(q+1) + E(q−1) − 2E(q), in eV, by q": {"−1": {"HSE06": -1.58, "HISS": -1.78, "TASK": -1.44, "r²SCAN": -1.18}}, "charge_states": [{"charge": "0", "formation_energy_eV": {"HSE06": -0.24, "HISS": -0.52, "r²SCAN": -0.28}, "in_HSE06": {"net_spin_moment_mu_B": 0, "atoms": [{"atom": "O251", "bonds_angstrom": {"Hf155": 2.053, "Hf164": 2.069, "Hf149": 2.092}, "bond_angles_degrees": [103.9, 121.9, 134.1], "iao_charge": -0.77}, {"atom": "In13", "bonds_angstrom": {"O185": 2.039, "O174": 2.087, "O60": 2.089, "O56": 2.1, "O84": 2.104}, "iao_charge": 1.18, "iao_charge_in_the_clean_stack": 1.19}, {"atom": "O90", "bonds_angstrom": {"In38": 2.071, "In1": 2.132, "Hf146": 2.193}, "bond_angles_degrees": [106.7, 109.6, 113.0], "iao_charge": -0.83, "iao_charge_in_the_clean_stack": -0.81}, {"atom": "In24", "bonds_angstrom": {"O107": 2.047, "O202": 2.076, "O84": 2.151, "O68": 2.217, "O61": 2.327}, "iao_charge": 1.23, "iao_charge_in_the_clean_stack": 1.22}, {"atom": "O174", "bonds_angstrom": {"Hf147": 2.051, "In13": 2.087, "Hf166": 2.196}, "bond_angles_degrees": [107.4, 114.6, 116.8], "iao_charge": -0.8, "iao_charge_in_the_clean_stack": -0.8}, {"atom": "In31", "bonds_angstrom": {"O237": 2.071, "O191": 2.126, "O56": 2.13, "O185": 2.137, "O224": 2.152}, "iao_charge": 1.21, "iao_charge_in_the_clean_stack": 1.18}, {"atom": "O190", "bonds_angstrom": {"O129": 1.448, "Hf149": 2.258, "Hf147": 2.266}, "bond_angles_degrees": [93.7, 113.8, 146.0], "iao_charge": -0.44, "iao_charge_in_the_clean_stack": -0.75}, {"atom": "In47", "bonds_angstrom": {"O84": 2.076, "O87": 2.079, "O120": 2.08, "O102": 2.183, "O88": 2.192}, "iao_charge": 1.23, "iao_charge_in_the_clean_stack": 1.21}], "new_bonds_angstrom": {"In2–O216": 2.49, "In13–O174": 2.09, "In31–O185": 2.14, "O59–Hf141": 2.09, "O93–Hf144": 2.3, "O93–Hf147": 2.58, "O95–Hf134": 2.34, "O103–Hf161": 2.78, "O129–O190": 1.45, "Hf134–O172": 2.18, "Hf138–O215": 2.63, "Hf139–O250": 2.29, "Hf147–O183": 2.23, "Hf149–O251": 2.09, "Hf155–O251": 2.05, "Hf161–O219": 2.23, "Hf162–O219": 2.1, "Hf164–O251": 2.07}, "broken_bonds_angstrom": {"In13–O90": 3.16, "In24–O174": 2.88, "In31–O190": 3.1, "In47–O185": 2.91, "O59–Hf164": 3.12, "O93–Hf149": 3.86, "O129–Hf166": 2.87, "Hf134–O183": 3.52, "Hf147–O185": 3.53, "Hf155–O219": 3.81, "Hf168–O172": 2.84}, "largest_move_of_a_host_atom_angstrom": {"within 5 Å": 1.58, "beyond": 0.99}, "included_correction_for_periodic_images_eV": 0.0, "near_atoms_angstrom": {"O251": [0.0, 0.0, 0.0], "Hf155": [-1.43, -1.45, 0.25], "Hf164": [1.45, 0.37, 1.43], "Hf149": [0.36, 1.45, -1.46], "O95": [1.62, 1.96, 0.11], "O124": [-2.22, 0.24, 1.48], "O235": [-0.63, -2.15, -1.61], "O219": [2.28, -1.38, 1.11], "O243": [1.04, 0.06, -2.76], "O236": [0.2, 0.81, 2.9], "O93": [-2.86, -0.64, -1.02], "O210": [-0.14, -3.13, 0.65], "O190": [-1.71, 1.48, -2.38], "O218": [-0.57, 3.15, -0.74], "Hf165": [-1.61, 1.92, 2.74], "Hf169": [-3.57, 1.17, 0.02], "Hf156": [0.05, -1.65, -3.43], "O129": [-2.65, 2.33, -1.68], "O224": [1.37, 2.61, -2.81], "Hf147": [-3.33, 0.27, -3.39], "In31": [0.0, 3.12, -4.39], "O237": [1.09, 1.69, -5.42], "O56": [-1.68, 4.2, -3.65], "O174": [-4.26, 1.98, -4.02], "O185": [-1.5, 2.26, -5.65], "Hf166": [-5.41, 2.78, -2.33], "O191": [1.47, 4.65, -4.43], "Hf146": [-2.09, -4.64, -4.31], "O102": [-3.9, -0.45, -5.46], "In13": [-3.07, 3.39, -5.0], "O107": [3.72, 1.34, -5.86], "O68": [4.63, 4.0, -3.8], "O120": [-1.87, -0.03, -7.37], "In38": [0.98, -5.17, -6.03], "In47": [-3.67, 0.97, -7.1], "In24": [4.78, 3.09, -5.82], "O60": [-3.96, 5.28, -4.87], "O90": [-1.08, -5.42, -6.1], "O84": [-4.25, 2.92, -6.67], "In1": [-1.87, -4.36, -7.76], "O202": [4.43, 5.04, -6.46], "O87": [-5.37, -0.02, -7.77], "O61": [4.48, 2.82, -8.11], "O88": [-3.71, 1.63, -9.19]}}, "higher_forms_without_the_electronic_search": {"r²SCAN": [{"eV_higher": 0.61, "net_spin_moment_mu_B": 0, "new_bonds_angstrom": {"In2–O216": 2.4, "In13–O174": 2.12, "In31–O185": 2.17, "O59–Hf141": 2.31, "O93–Hf144": 2.42, "O93–Hf147": 2.19, "O95–Hf134": 2.25, "Hf138–O215": 2.52, "Hf139–O250": 2.31, "Hf147–O183": 2.15, "Hf149–O251": 1.98, "Hf155–O251": 2.07, "Hf162–O219": 2.13, "Hf164–O251": 2.17, "O190–O203": 1.49}, "broken_bonds_angstrom": {"In13–O90": 3.26, "In17–O203": 2.87, "In24–O174": 2.88, "In31–O190": 2.6, "In33–O184": 3.0, "In47–O185": 2.77, "O59–Hf164": 3.02, "O93–Hf149": 3.75, "Hf134–O183": 3.34, "Hf147–O185": 3.78, "Hf168–O244": 3.23}}, {"eV_higher": 1.26, "net_spin_moment_mu_B": 0, "new_bonds_angstrom": {"Hf149–O251": 2.68, "Hf155–O251": 2.08, "Hf162–O219": 2.32, "Hf164–O251": 2.06, "O219–O251": 1.47}, "broken_bonds_angstrom": {"Hf155–O219": 3.16}}, {"eV_higher": 1.39, "net_spin_moment_mu_B": 0, "new_bonds_angstrom": {"In13–O174": 2.32, "Hf139–O250": 2.65, "Hf141–O243": 2.67, "Hf149–O251": 2.11, "Hf156–O251": 2.17, "O243–O251": 1.47}, "broken_bonds_angstrom": {"O113–Hf142": 2.85, "O129–Hf131": 2.96, "Hf156–O243": 3.24, "Hf169–O183": 2.91}}, {"eV_higher": 1.52, "net_spin_moment_mu_B": 0, "new_bonds_angstrom": {"Hf149–O251": 2.64, "Hf155–O251": 2.22, "Hf162–O219": 2.44, "Hf164–O251": 2.19, "O219–O251": 1.51}}, {"eV_higher": 1.88, "net_spin_moment_mu_B": 0, "new_bonds_angstrom": {"Hf150–O251": 2.05, "O245–O251": 1.47}}]}}, {"charge": "−1", "formation_energy_eV": {"HSE06": 2.04, "HISS": 2.29, "r²SCAN": 1.02}, "in_HSE06": {"net_spin_moment_mu_B": 1, "atoms": [{"atom": "O251", "bonds_angstrom": {"Hf149": 1.985, "Hf155": 2.056, "Hf164": 2.158}, "bond_angles_degrees": [103.9, 105.3, 141.1], "iao_charge": -0.75}, {"atom": "O190", "bonds_angstrom": {"Hf147": 2.115, "Hf149": 2.143, "In31": 2.34}, "bond_angles_degrees": [93.0, 130.7, 135.6], "iao_charge": -0.53, "iao_charge_in_the_clean_stack": -0.75}, {"atom": "O203", "bonds_angstrom": {"Hf147": 2.082, "Hf156": 2.123, "In17": 2.316}, "bond_angles_degrees": [98.2, 121.2, 131.8], "iao_charge": -0.69, "iao_charge_in_the_clean_stack": -0.79}, {"atom": "In13", "bonds_angstrom": {"O185": 2.025, "O84": 2.095, "O174": 2.1, "O60": 2.106, "O56": 2.11}, "iao_charge": 1.18, "iao_charge_in_the_clean_stack": 1.19}, {"atom": "O90", "bonds_angstrom": {"In38": 2.055, "In1": 2.117, "Hf146": 2.168}, "bond_angles_degrees": [107.7, 111.1, 117.9], "iao_charge": -0.82, "iao_charge_in_the_clean_stack": -0.81}, {"atom": "In24", "bonds_angstrom": {"O107": 2.039, "O202": 2.077, "O84": 2.134, "O68": 2.184, "O61": 2.345}, "iao_charge": 1.22, "iao_charge_in_the_clean_stack": 1.22}, {"atom": "O174", "bonds_angstrom": {"Hf147": 2.092, "In13": 2.1, "Hf166": 2.133}, "bond_angles_degrees": [99.3, 112.4, 115.1], "iao_charge": -0.81, "iao_charge_in_the_clean_stack": -0.8}, {"atom": "In47", "bonds_angstrom": {"O84": 2.084, "O120": 2.096, "O87": 2.1, "O102": 2.107, "O88": 2.192}, "iao_charge": 1.24, "iao_charge_in_the_clean_stack": 1.21}], "new_bonds_angstrom": {"In13–O174": 2.1, "In31–O185": 2.12, "O93–Hf144": 2.68, "O93–Hf147": 2.09, "O95–Hf134": 2.25, "Hf139–O250": 2.41, "Hf147–O183": 2.32, "Hf149–O251": 1.98, "Hf155–O251": 2.06, "Hf162–O219": 2.11, "Hf164–O251": 2.16}, "broken_bonds_angstrom": {"In13–O90": 3.25, "In24–O174": 3.06, "In47–O185": 3.01, "O93–Hf149": 3.62, "O102–Hf147": 3.19, "Hf134–O183": 3.39, "Hf147–O185": 3.81}, "largest_move_of_a_host_atom_angstrom": {"within 5 Å": 1.09, "beyond": 0.93}, "hirshfeld_spins": {"O190": 0.59, "O203": 0.29}, "hyperfine_couplings_MHz": [{"atom": "O190", "isotope": "O-17", "isotropic": -65.5, "principal_values": [-270.6, 36.0, 38.2]}, {"atom": "O203", "isotope": "O-17", "isotropic": -52.0, "principal_values": [-155.4, -0.9, 0.5]}, {"atom": "Hf147", "isotope": "Hf-177", "isotropic": -21.3, "principal_values": [-22.3, -21.3, -20.4]}, {"atom": "O126", "isotope": "O-17", "isotropic": -7.6, "principal_values": [-21.0, -1.1, -0.8]}], "localised_orbitals": [{"eV": 2.29, "spin": "down", "filling": 0.0, "share_on_the_near_atoms": 0.6, "largest_shares": {"O190": 0.54, "O203": 0.25}}], "included_correction_for_periodic_images_eV": 0.03, "near_atoms_angstrom": {"O251": [-0.08, 0.38, -0.05], "Hf155": [-1.05, -1.39, 0.31], "O219": [1.13, -1.46, 0.87], "Hf164": [1.57, 0.37, 1.35], "Hf149": [0.52, 1.54, -1.54], "O124": [-2.06, 0.28, 1.56], "O235": [-0.47, -2.11, -1.53], "O95": [1.67, 2.16, 0.15], "O93": [-2.55, -0.31, -1.04], "O243": [1.23, 0.0, -2.66], "O236": [0.37, 0.79, 2.92], "O218": [-0.58, 3.14, -0.93], "O210": [-0.26, -3.38, 0.67], "O190": [-1.08, 1.49, -2.97], "Hf169": [-3.4, 1.31, 0.09], "Hf165": [-1.52, 1.88, 2.77], "Hf156": [0.13, -1.61, -3.39], "Hf147": [-2.98, 0.58, -2.87], "O203": [-1.56, -0.45, -3.98], "In31": [-0.04, 3.06, -4.37], "O56": [-1.7, 4.25, -3.67], "O174": [-4.15, 1.96, -3.92], "Hf166": [-5.22, 2.83, -2.29], "In17": [-2.14, -1.67, -5.86], "O185": [-1.46, 2.46, -5.82], "Hf146": [-2.11, -4.61, -4.33], "In13": [-3.08, 3.39, -5.02], "O102": [-3.91, -0.6, -5.69], "O107": [3.68, 1.41, -5.83], "O68": [4.68, 4.04, -3.83], "O120": [-1.85, 0.02, -7.4], "In38": [1.01, -5.19, -6.06], "In47": [-3.71, 0.93, -7.11], "O90": [-1.04, -5.31, -6.08], "In24": [4.75, 3.14, -5.82], "O60": [-3.96, 5.3, -4.89], "O84": [-4.3, 2.88, -6.65], "In1": [-1.84, -4.31, -7.76], "O202": [4.39, 5.07, -6.48], "O87": [-5.46, 0.01, -7.82], "O61": [4.47, 2.84, -8.13], "O88": [-3.73, 1.63, -9.19]}}, "higher_forms_without_the_electronic_search": {"HSE06": [{"eV_higher": 0.05, "net_spin_moment_mu_B": 1, "new_bonds_angstrom": {"In13–O174": 2.11, "In31–O185": 2.13, "O93–Hf147": 2.09, "O95–Hf134": 2.31, "Hf139–O250": 2.38, "Hf147–O183": 2.5, "Hf149–O251": 2.14, "Hf155–O251": 2.04, "Hf162–O219": 2.2, "Hf164–O251": 2.05}, "broken_bonds_angstrom": {"In13–O90": 3.14, "In24–O174": 3.13, "In47–O185": 2.98, "O93–Hf149": 3.34, "O102–Hf147": 3.26, "Hf134–O183": 3.37, "Hf147–O185": 3.57, "Hf155–O219": 3.31}}], "r²SCAN": [{"eV_higher": 0.14, "net_spin_moment_mu_B": 1, "new_bonds_angstrom": {"In13–O174": 2.12, "In31–O185": 2.16, "O93–Hf147": 2.1, "O95–Hf134": 2.31, "Hf139–O250": 2.37, "Hf147–O183": 2.51, "Hf149–O251": 2.14, "Hf155–O251": 2.04, "Hf162–O219": 2.19, "Hf164–O251": 2.05}, "broken_bonds_angstrom": {"In13–O90": 3.06, "In24–O174": 3.1, "In47–O185": 2.88, "O93–Hf149": 3.33, "O102–Hf147": 3.17, "Hf134–O183": 3.37, "Hf147–O185": 3.48, "Hf155–O219": 3.32}}]}}, {"charge": "−2", "formation_energy_eV": {"HSE06": 2.75, "HISS": 3.32}, "in_HSE06": {"net_spin_moment_mu_B": 0, "atoms": [{"atom": "O251", "bonds_angstrom": {"Hf161": 2.068, "Hf134": 2.141, "Hf141": 2.173}, "bond_angles_degrees": [104.4, 107.6, 134.3], "iao_charge": -0.79}, {"atom": "In13", "bonds_angstrom": {"O185": 2.014, "O174": 2.084, "O60": 2.087, "O84": 2.106, "O56": 2.125}, "iao_charge": 1.18, "iao_charge_in_the_clean_stack": 1.19}, {"atom": "O90", "bonds_angstrom": {"In38": 2.066, "In1": 2.116, "Hf146": 2.179}, "bond_angles_degrees": [107.2, 112.1, 112.5], "iao_charge": -0.83, "iao_charge_in_the_clean_stack": -0.81}, {"atom": "In24", "bonds_angstrom": {"O107": 2.031, "O202": 2.08, "O84": 2.136, "O68": 2.191, "O61": 2.4}, "iao_charge": 1.23, "iao_charge_in_the_clean_stack": 1.22}, {"atom": "O174", "bonds_angstrom": {"Hf147": 2.062, "In13": 2.084, "Hf166": 2.175}, "bond_angles_degrees": [100.7, 114.1, 115.8], "iao_charge": -0.81, "iao_charge_in_the_clean_stack": -0.8}, {"atom": "In47", "bonds_angstrom": {"O84": 2.083, "O102": 2.084, "O120": 2.097, "O87": 2.104, "O88": 2.211}, "iao_charge": 1.24, "iao_charge_in_the_clean_stack": 1.21}, {"atom": "O185", "bonds_angstrom": {"In13": 2.014, "In3": 2.084, "In31": 2.138}, "bond_angles_degrees": [97.6, 100.7, 159.8], "iao_charge": -0.87, "iao_charge_in_the_clean_stack": -0.82}, {"atom": "O76", "bonds_angstrom": {"Hf168": 1.939, "Hf158": 2.085, "Hf143": 2.155}, "bond_angles_degrees": [103.0, 116.9, 132.7], "iao_charge": -0.71, "iao_charge_in_the_clean_stack": -0.78}], "new_bonds_angstrom": {"In13–O174": 2.08, "In29–O116": 2.49, "In31–O185": 2.14, "O59–Hf168": 2.67, "O93–Hf144": 2.76, "O93–Hf147": 2.13, "O95–Hf134": 2.29, "Hf134–O251": 2.14, "Hf138–O215": 2.57, "Hf139–O250": 2.25, "Hf141–O251": 2.17, "Hf147–O183": 2.28, "Hf149–O219": 2.12, "Hf161–O251": 2.07, "Hf162–O172": 2.08}, "broken_bonds_angstrom": {"In13–O90": 3.14, "In24–O174": 3.08, "In47–O185": 3.03, "O76–Hf161": 2.99, "O93–Hf149": 3.54, "O102–Hf147": 3.29, "Hf134–O183": 3.4, "Hf147–O185": 3.64, "Hf168–O172": 3.91}, "largest_move_of_a_host_atom_angstrom": {"within 5 Å": 1.84, "beyond": 0.79}, "included_correction_for_periodic_images_eV": 0.08, "near_atoms_angstrom": {"O219": [0.11, -0.04, 0.04], "Hf155": [-1.38, -1.4, 0.27], "Hf149": [0.47, 1.36, -1.51], "Hf164": [1.5, 0.38, 1.49], "O95": [1.67, 1.97, 0.21], "O124": [-2.18, 0.33, 1.54], "O235": [-0.68, -2.15, -1.62], "O93": [-2.61, -0.31, -0.99], "O243": [1.26, -0.15, -2.66], "O236": [0.23, 0.86, 2.94], "O218": [-0.57, 3.05, -0.72], "O210": [-0.15, -3.13, 0.62], "O190": [-1.03, 1.42, -2.82], "Hf165": [-1.58, 1.97, 2.79], "Hf169": [-3.53, 1.34, 0.11], "Hf156": [0.01, -1.64, -3.44], "O251": [3.95, 0.37, -0.46], "Hf147": [-2.94, 0.58, -2.9], "Hf134": [3.92, 2.3, 0.47], "Hf143": [-3.64, -0.55, 2.92], "Hf161": [4.5, -0.92, 1.06], "In31": [-0.1, 2.86, -4.23], "Hf141": [4.76, -0.41, -2.32], "O56": [-1.71, 4.18, -3.65], "Hf168": [3.96, -0.14, 4.46], "O174": [-4.11, 1.94, -3.91], "Hf166": [-5.24, 2.8, -2.26], "O185": [-1.49, 2.31, -5.75], "O76": [-5.46, 0.45, 3.51], "Hf146": [-2.09, -4.71, -4.33], "In13": [-3.07, 3.34, -5.05], "O102": [-4.0, -0.71, -5.73], "O107": [3.62, 1.35, -5.89], "Hf158": [-5.29, 2.45, 4.07], "O68": [4.66, 3.97, -3.8], "In3": [-0.24, 1.33, -7.1], "O120": [-1.9, -0.04, -7.4], "In38": [0.97, -5.35, -5.96], "In24": [4.73, 3.05, -5.79], "In47": [-3.78, 0.84, -7.11], "O60": [-3.99, 5.22, -4.93], "O90": [-1.09, -5.46, -6.11], "O84": [-4.33, 2.79, -6.65], "In1": [-1.84, -4.37, -7.76], "O202": [4.39, 4.99, -6.46], "O87": [5.47, -0.05, -7.85], "O61": [4.44, 2.79, -8.16], "O88": [-3.76, 1.57, -9.19]}}, "higher_forms_without_the_electronic_search": {"r²SCAN": [{"eV_higher": 0.32, "net_spin_moment_mu_B": 0, "new_bonds_angstrom": {"In13–O174": 2.11, "In31–O185": 2.17, "O93–Hf144": 2.71, "O93–Hf147": 2.09, "O95–Hf134": 2.23, "Hf138–O215": 2.59, "Hf139–O250": 2.37, "Hf147–O183": 2.5, "Hf149–O251": 1.99, "Hf155–O251": 2.04, "Hf162–O219": 2.1, "Hf164–O251": 2.14}, "broken_bonds_angstrom": {"In13–O90": 3.09, "In24–O174": 3.08, "In33–O184": 2.85, "In47–O185": 2.83, "O93–Hf149": 3.51, "O102–Hf147": 3.17, "Hf134–O183": 3.36, "Hf147–O185": 3.55, "Hf168–O244": 3.16}}, {"eV_higher": 0.71, "net_spin_moment_mu_B": 0, "new_bonds_angstrom": {"In13–O174": 2.18, "In29–O116": 2.47, "O93–Hf144": 2.24, "O95–Hf134": 2.33, "Hf138–O215": 2.56, "Hf139–O250": 2.42, "Hf149–O251": 1.97, "Hf155–O251": 2.05, "Hf162–O219": 2.11, "Hf164–O251": 2.19}, "broken_bonds_angstrom": {"In13–O90": 2.82, "In24–O174": 2.72, "In33–O184": 2.91, "O93–Hf149": 3.64, "O129–Hf147": 2.9, "Hf134–O183": 2.87, "Hf168–O244": 3.21}}, {"eV_higher": 1.95, "net_spin_moment_mu_B": 0, "new_bonds_angstrom": {"Hf138–O215": 2.43, "Hf149–O251": 2.03, "Hf155–O251": 2.03, "Hf162–O219": 2.08, "Hf164–O251": 2.09}, "broken_bonds_angstrom": {"O129–Hf147": 2.86, "Hf157–O181": 3.09}}, {"eV_higher": 2.11, "net_spin_moment_mu_B": 0, "new_bonds_angstrom": {"In16–O184": 2.41, "In29–O116": 2.42, "In51–O61": 2.35, "Hf144–O235": 2.01, "Hf149–O251": 2.11, "Hf155–O251": 2.05, "Hf156–O251": 2.11, "Hf162–O219": 2.26}, "broken_bonds_angstrom": {"In24–O61": 3.17, "In51–O83": 2.74, "O129–Hf147": 2.95, "Hf144–O188": 3.1, "Hf149–O224": 2.95, "Hf155–O235": 3.21, "Hf157–O181": 3.11}}, {"eV_higher": 2.43, "net_spin_moment_mu_B": 0, "new_bonds_angstrom": {"In13–O174": 2.18, "In24–O197": 2.22, "In29–O116": 2.37, "In51–O61": 2.33, "Hf139–O250": 2.48, "Hf139–O251": 2.13, "Hf141–O251": 1.88}, "broken_bonds_angstrom": {"In24–O61": 3.24, "In51–O83": 2.81, "O98–Hf169": 2.98, "O129–Hf147": 2.98}}]}}], "to_add_to_HSE06's_formation_energies_eV": {"with O from amorphous HfO₂ that is in equilibrium with the element Hf": 5.2}, "charges_tried_and_not_held": {"HSE06": {"+1": "the charge or a change of bonds went elsewhere in the stack"}}, "agreement_of_the_functionals": {"formation_energies_of_one_sign": "3 of 3"}, "run_times": ["r²SCAN relaxation in our DFT code, 30 runs (250 to 251 atoms): 114 to 1,474 s each on 16 vCPUs (AMD EPYC, AMD EPYC 9755, Intel Xeon, Intel Xeon 6975P-C).", "search of the defect's forms with the learned potential PET-MAD, 2 runs (251 atoms): 842 to 989 s each on 16 vCPUs (AMD EPYC).", "r²SCAN single point with a search for lower states in our DFT code, 4 runs (250 to 251 atoms): 163 to 802 s each on 32 vCPUs (AMD EPYC, AMD EPYC 9755, Intel Xeon).", "r²SCAN rough single points on the proposed forms in our DFT code, 7 runs (251 atoms): 191 to 307 s each on 16 vCPUs (AMD EPYC, AMD EPYC 9755, Intel Xeon, Intel Xeon 6975P-C).", "relaxations with a learned potential, and not DFT, 6 runs (251 atoms): 10 to 16 s each on one shared H100.", "HSE06 relaxation in our DFT code (250 atoms): 29 s on one H200.", "HSE06 single point with a search for lower states in our DFT code (250 atoms): 55 s on one H200.", "HSE06 relaxation in our DFT code, 5 runs (251 atoms): 340 to 3,468 s each on 32 vCPUs (AMD EPYC).", "HSE06 single point with a search for lower states in our DFT code, 4 runs (251 atoms): 59 to 71 s each on one H100.", "HISS single point with a search for lower states in our DFT code, 3 runs (251 atoms): 82 to 88 s each on one H100.", "HISS single point with a search for lower states in our DFT code (250 atoms): 83 s on one H200.", "TASK single point with a search for lower states in our DFT code, 3 runs (251 atoms): 18 to 22 s each on one H100.", "TASK single point with a search for lower states in our DFT code (250 atoms): 154 s on 32 vCPUs (AMD EPYC).", "r²SCAN relaxation in our DFT code (250 atoms): 48 s on one H100.", "HSE06 relaxation in our DFT code (500 atoms): 877 s on 60 vCPUs (Intel Xeon).", "HSE06 relaxation in our DFT code, 3 runs (501 atoms): 153 to 185 s each on one H100."]}